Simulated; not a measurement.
{"formula": "Ba5NbN4F2", "space_group": "Amm2", "property": "magnetic ground state among collinear orders", "method": {"name": "r²SCAN", "program": "dft", "known_error": "On insulators without a U in our tests, it told rightly whether a magnet has a net moment or is an antiferromagnet in 124 of 135, missed measured ordered moments by 0.4 μB on average, and gave an order to 9 of 22 that really have none. Its competing phases and elements may have used any of our builds. Put on one zero, their energies agreed within 0.13 meV per atom in nine of ten, but about one magnetic run in fifty ended in another state."}, "notes": ["The moments are spins alone, and a site's is that within a sphere whose radius is about 0.4 of its atom's shortest bond.", "A label such as Ba1 counts that element's sites, in the structure's order."], "caution": "Some of these results are doubtful; see the notes after them.", "values": {"magnetic_order": "antiferromagnetic", "kind_of_order_is_decided_in_this_method": true, "net_moment_μB_per_formula_unit": 0.0, "site_moments_μB": {"Ba1": [0.02, -0.02], "Ba2": [0.02, -0.02], "N2": [0.01, -0.01], "F": [0.01, -0.01]}, "list_of_orders": [{"order": "the ground state's order (spins opposed in 1/3 of the Ba2–Ba2 pairs at 3.54 Å, half of the Ba1–Ba2 pairs at 4.01 Å, half of the Ba2–Ba2 pairs at 5.01 Å, half at 5.59 Å and half of the Ba1–Ba1 pairs at 6.12 Å)", "energy_meV_per_magnetic_atom": -6.2}, {"order": "spins opposed in 2/3 of the Ba2–Ba2 pairs at 3.54 Å, half of the Ba1–Ba2 pairs at 4.01 Å, half of the Ba2–Ba2 pairs at 5.01 Å, half at 5.59 Å and half of the Ba1–Ba1 pairs at 6.12 Å", "energy_meV_per_magnetic_atom": -5.7}, {"order": "spins opposed in all of the Ba2–Ba2 pairs at 3.54 Å, all of the Ba1–Ba2 pairs at 4.01 Å, none of the Ba2–Ba2 pairs at 5.01 Å, all at 5.59 Å and all of the Ba1–Ba1 pairs at 6.12 Å", "energy_meV_per_magnetic_atom": -3.4}, {"order": "parallel spins", "energy_meV_per_magnetic_atom": 0}]}, "structure": {"cell": {"a": 7.869, "b": 10.44, "c": 6.378}, "sites": [["Ba", "2a", 0, 0, 0], ["Ba", "8f", 0.2747, 0.1765, 0.484], ["Nb", "2b", 0.5, 0, 0.9936], ["N", "4c", 0.2981, 0, 0.1745], ["N", "4e", 0.5, 0.1546, 0.8146], ["F", "4d", 0, 0.2356, 0.7636]], "relaxed_in": "r²SCAN", "starting_structure": "a calculated one from the Alexandria database"}, "ground_state": {"method": "r²SCAN", "program": "dft", "energy_above_hull_meV_per_atom": 63}, "notes_on_the_results": {"notes": ["By their coarse meshes of k-points, the list's energies can be several meV off.", "Spins are opposed in 1/3 of the Ba2–Ba2 pairs at 3.54 Å and in none at 3.69 Å. Each spin is spread over several atoms or lies between them. The spin density's absolute value adds up to 0.88 μB per formula unit, and the moments within atomic spheres, without their signs, to 0.14. The state that counts as parallel spins has a net moment of 1.00 μB per formula unit.", "This is the lowest state found from 20 collinear starts. The list's distances and energies, per Ba, are from rougher runs with fewer k-points, on the structure relaxed from parallel spins. With the full k-points, and relaxed only where that promised a gain, this state lies 5.4 meV per Ba below parallel spins. Relaxing this order promised next to no gain, so its structure is the one to which the parallel start relaxed. Most of the moment lies outside the spheres of the atoms that count as magnetic, so these energies aren't couplings between those atoms' spins. The list leaves out the starts that lost their opposed spins, or that were compared only on other k-points, and some higher states."]}}